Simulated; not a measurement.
{"formula": "Rb2NdErTe4", "space_group": "P2/m", "property": "effective masses", "method": {"name": "r²SCAN+rVV10 without spin–orbit coupling or phonons, as the bare bands' conductivity masses, averaged over each edge's carriers at 300 K", "program": "Our DFT code and BoltzTraP2 26.3.1", "known_error": "We have no test with 4f electrons in the core, and in our tests against HSE06 with spin–orbit coupling, r²SCAN's mean masses were 8% off for the electrons of 12 semiconductors and 13% off for the holes of nine, which were mostly too light."}, "notes": ["A carrier's mass is the harmonic mean over directions.", "The distance to the next band is the least at one k-point, among the states within 0.1 eV of the edge.", "Spin–orbit coupling on its heavy atoms can change the masses markedly.", "Real 4f levels, which are left out, can lie within the gap, and then take the place of a band edge.", "Coordinates of k are in the reciprocal axes of the conventional cell.", "The remaining notes are on the crystal's structure and ground state.", "Nd and Er are calculated as trivalent, with their 4f electrons held in the core, so those moments and levels are left out. Their PAW files are pslibrary's, regenerated with an added f projector that was set by agreement with VASP.", "The ground state leaves out spin–orbit coupling, which may narrow its gap.", "The gap in r²SCAN+rVV10 is typically 20 to 30% too narrow, by our tests."], "structure": {"cell": {"a": 7.847, "b": 4.525, "c": 8.837, "beta": 107.18}, "sites": [["Rb", "1a", 0, 0, 0], ["Rb", "1e", 0.5, 0.5, 0], ["Nd", "1f", 0, 0.5, 0.5], ["Er", "1g", 0.5, 0, 0.5], ["Te", "2m", 0.2442, 0, 0.706], ["Te", "2n", 0.2747, 0.5, 0.2984]], "relaxed_in": "r²SCAN+rVV10", "starting_structure": "a calculated one from the Alexandria database"}, "values": {"electron_mass_mₑ": 0.52, "electron_masses_by_direction_mₑ": {"along b": 0.4, "at 4° from a": 0.49, "at 4° from the normal to the ab plane": 0.79}, "electron_density_of_states_mass_mₑ": 1.0, "effective_density_of_conduction_states_at_300_K_per_cm3": 2.5e+19, "conduction_bottom_at": "zone-boundary point k = (0.5, 0.5, −0.5)", "distance_to_the_next_conduction_band_eV": 0.03, "hole_mass_mₑ": 0.53, "hole_masses_by_direction_mₑ": {"along b": 0.38, "along a": 0.38, "normal to the ab plane": 2.4}, "hole_density_of_states_mass_mₑ": 1.0, "effective_density_of_valence_states_at_300_K_per_cm3": 2.7e+19, "valence_top_at": "Γ", "distance_to_the_next_valence_band_eV": 0.0}, "ground_state": {"method": "r²SCAN+rVV10", "program": "our DFT code", "energy_above_hull_meV_per_atom": 5, "magnetic_order_without_4f_moments": "none"}, "notes_on_the_results": {"notes": ["The conduction band comes within 0.02 eV of its bottom at Γ too.", "Two bands meet at the valence top, to within 5 meV."]}, "run_times": {"this_property": ["Our DFT code, r²SCAN+rVV10 single point with band energies (8 atoms, 32 k-points, bands at 52 k-points): 39 s on 4 vCPUs (Intel Xeon).", "Our DFT code, r²SCAN+rVV10 single point with band energies, 5 runs (8 atoms, 32 k-points): from 15 s (bands at 282 k-points) to 24 s (bands at 320 k-points) on 16 vCPUs (Intel Xeon), summing to 94 s.", "BoltzTraP2, band interpolation and Boltzmann transport (8 atoms, 5 bands, 809 irreducible k-points): 26 s on 4 vCPUs (Intel Xeon).", "Together these used 29 vCPU-minutes."]}}